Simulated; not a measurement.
{"formula": "RbLiNpS3", "space_group": "Cmcm", "property": "refractive index and optical absorption", "method": {"name": "r²SCAN+rVV10 by independent particles, moved to HSE06's gap, without excitons, local fields, phonons or spin–orbit coupling", "program": "dft", "known_error": "We have no test on magnets, and in our tests on 54 other crystals with direct gaps over 1.2 eV, it missed the refractive index measured below the gap by 3% on average."}, "notes": ["Spin–orbit coupling, which is left out, splits a partly filled f shell, and may change the gap and this spectrum markedly.", "The onsets share the error of HSE06's gap. We have no test on such magnets, and in our tests on four magnetic dioxides of actinides HSE06 missed the measured gap by 0.3 eV on average.", "The remaining notes are on the crystal's structure and ground state.", "A partly filled 5f shell has several states in r²SCAN, and a calculation can end in one that is up to 0.1 eV per atom above the lowest, with another gap and another ranking of the magnetic orders.", "The ground state's moments on neptunium are the spins alone, without the orbital moments that spin–orbit coupling brings. The real moments on neptunium, and their order, may be quite different, or they may vanish.", "r²SCAN puts the filled 5f levels of neptunium too high and the empty ones too low, so the real gap may be much wider than r²SCAN's.", "r²SCAN+rVV10 can choose the wrong magnetic order, or give one to a crystal that really has none."], "caution": "Some of these results are doubtful; see the notes after them.", "structure": {"cell": {"a": 4.079, "b": 14.027, "c": 10.49}, "sites": [["Rb", "4c", 0, 0.2611, 0.25], ["Li", "4c", 0, 0.5401, 0.25], ["Np", "4a", 0, 0, 0], ["S", "4c", 0, 0.95, 0.25], ["S", "8f", 0, 0.3788, 0.5507]], "relaxed_in": "r²SCAN+rVV10", "starting_structure": "a calculated one from the Open Quantum Materials Database"}, "values": {"refractive_index_at_long_wavelengths": 2.17, "electronic_permittivity": 4.72, "refractive_index_at_589_nm": 2.28, "refractive_index_at_589_nm_by_polarisation": {"along a": 2.38, "along b": 2.12, "along c": 2.33}, "birefringence_at_long_wavelengths": 0.205, "birefringence_at_589_nm": 0.253, "abbe_number": 12, "onset_of_direct_absorption_at_1_per_μm_eV": 2.82, "onset_above_band_gap_eV": 0.11, "onset_of_direct_absorption_at_10_per_μm_eV": 3.86, "direct_absorption_at_589_nm_per_μm": 0, "efficiency_of_an_ideal_solar_cell_0.5_μm_thick_by_direct_absorption_percent": 6.2}, "ground_state": {"method": "r²SCAN+rVV10", "program": "dft", "energy_above_hull_meV_per_atom": 0, "magnetic_order": "antiferromagnetic"}, "notes_on_the_results": {"notes": ["Every transition is moved up by 1.46 eV, which makes the least direct gap 2.80 eV, as in HSE06. The band gap in HSE06 is 2.71 eV, and without phonons nothing is absorbed between the two.", "The transition across r²SCAN+rVV10's least direct gap is forbidden or nearly so: its Kane energy 2|p|²/m is under 0.01 eV. The first transition at that point whose mean Kane energy is 1 eV or more lies 1.72 eV higher.", "Some polarisation reaches 1 per μm at 2.81 eV, and at 2.97 eV all of them do, a spread of 0.16 eV. By axis, it is first reached at 2.96 eV along a, 2.96 eV along b and 2.81 eV along c. In between, the strongest absorption falls back to 2.0 per μm, at 2.96 eV.", "Up to 10 eV, the mean ε₂, smoothed by 0.1 eV, has peaks of 0.70 at 3.3 eV, 3.4 at 4.1 eV, 5.2 at 5.8 eV and 4.6 at 6.9 eV.", "Sunlight (AM1.5G) offers 3.9 mA/cm² above the band gap of 2.71 eV, of which a film 500 nm thick on a mirror, with no reflection at its front, absorbs 2.8 by direct transitions. With only the radiative loss of a perfect absorber with that gap, a film's efficiency would be 6.2%. That is as uncertain as the absorption near the edge.", "The shift exceeds the gap that it corrects, so the strength of the absorption near the edge is uncertain. Where that absorption is strong, the index is uncertain too, even at long wavelengths. In a magnet one shift for all transitions is crude, and those within an ion's own shell, which colour many such crystals, are missing. Its magnetic order, with its orbitals, has less symmetry than the given structure, and so adds to any difference between polarisations. Domains, or warmth, would average that part out. With Np, spin–orbit coupling could lower the edge by anything from almost nothing to about 1.2 eV, and no value from this spectrum is corrected for that. If p, d or f levels of Np form a band edge, spin–orbit coupling mixes them, which can brighten a weak or forbidden transition, though not one that parity forbids, and can shrink the spread between polarisations. r²SCAN+rVV10 misplaces the f levels of Np, so the transitions from or to them are unreliable."]}, "run_times": {"this_property": ["HSE06 single point with band energies, 2 runs (24 atoms, 15 k-points, bands at 6 k-points, spin-polarised): 15 to 28 min each on 32 vCPUs (Intel Xeon).", "PBEsol+U single point, 2 runs (24 atoms, 6 k-points, spin-polarised): 24 s to 3.5 min each on 4 vCPUs (Intel Xeon).", "PBEsol+U search for the lowest filling of the orbitals (24 atoms, 6 k-points, spin-polarised, light settings): 5.1 min on 4 vCPUs (Intel Xeon).", "r²SCAN+rVV10 single point with independent-particle optics, 2 runs (24 atoms, 96 k-points, spin-polarised): 10 min (1 k-point for the optics, 84 empty bands) and 68 min (157 empty bands, k·p interpolation between the k-points) on 16 vCPUs (Intel Xeon).", "Together these used 44 vCPU-hours."]}}